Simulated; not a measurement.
{"series": "Ni(tmeda)(C2H5)Cl* → Ni(tmeda)(C2H4)Cl* + H* (tmeda is tetramethylethylenediamine, C6H16N2), on the clean faces of conductors", "what_changes": "the face", "about": "These values are gathered from the members' own records, and the series may have further members that aren't given here. A pair of members is compared in the methods that have both. The methods disagree on it if two put it in opposite orders, each by more than any stated margin, and it's otherwise too close to tell if one is within that margin. Signs are counted likewise. A percentage is null where the mean size is within the margin. Agreement between methods doesn't show that they're right.", "quantities": [{"quantity": "the reaction's energy, in eV", "methods_and_checks": ["Plane-wave PAW DFT. rev-vdW-DF2 made the structures and vibrations, from starts that learned potentials proposed, and r²SCAN+rVV10, optB88-vdW and RPBE are single points on those structures. optB88-vdW is close kin to rev-vdW-DF2, so their agreement shows little, and RPBE has no dispersion, so it binds large fragments too weakly. A star marks what is adsorbed. Each fragment is alone in its cell on a clean face, where a film that grows is crowded and rough. Energies are electronic, with no zero-point energy unless they say so. Against 9 binding energies of H, O and small molecules on Ru, Rh and Ir, derived from measurements, the mean absolute error was 0.33 eV (29% of the mean size) in rev-vdW-DF2, 0.49 (43%) in r²SCAN+rVV10, 0.33 (29%) in optB88-vdW and 0.29 (25%) in RPBE. In rev-vdW-DF2, all of them were too strong. RPBE's error is mostly that of NH₃ and two alkanes, which it binds too weakly or not at all. In rev-vdW-DF2, 7 differences between them of over 0.2 eV (0.61 on average) were 25% off, and 100% had the right sign. So rev-vdW-DF2 missed our pass mark (0.2 eV and 25%, with differences under 50% off and 85% right in sign). Trends between faces are barely tested. No measured case had a halogen, a precursor or a large ligand, or was on Mo or a compound. In all 26 whole reactions that were checked against tabulated enthalpies (of metal halides, carbonyls and RuO₄), all four methods put the way from the gaseous precursor to the film too far uphill, by a mean 1.6 to 1.9 eV a molecule (47% to 57% of the mean size). Their spread doesn't show this error, and how it's shared among the steps is unknown."], "members": [{"member": "Ni(111)", "rev-vdW-DF2": -0.43, "r²SCAN+rVV10": -0.53, "optB88-vdW": -0.28, "RPBE": -0.1}, {"member": "NiAl(100)", "note": "Ni(tmeda)(C2H5)Cl* has a pose 1.27 eV lower in rev-vdW-DF2 that counts as broken, though its Ni–C distance is only 2.58 Å, so its energy depends on where a bond is taken to end. ", "rev-vdW-DF2": -1.06, "r²SCAN+rVV10": -1.16, "optB88-vdW": -1.11, "RPBE": -0.84}, {"member": "NiAl(110)", "rev-vdW-DF2": -0.36, "r²SCAN+rVV10": -0.31, "optB88-vdW": -0.29, "RPBE": 0.25}, {"member": "Ni₂Al₃(10-11)", "note": "Ni(tmeda)(C2H5)Cl* has a pose 0.84 eV lower in rev-vdW-DF2 that counts as broken, though its Ni–C distance is only 2.53 Å, so its energy depends on where a bond is taken to end.", "rev-vdW-DF2": 0.2, "r²SCAN+rVV10": 0.27, "optB88-vdW": 0.17, "RPBE": 0.29}]}, {"quantity": "the barrier, as the rise from the reactants to the highest of them, the top and the products, in eV"}]}